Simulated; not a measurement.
{"title": "On fluorinated monoclinic HfO₂(-111), with 18.3 F per nm², one Hf atom takes 2 CF₃COO in exchange for the surface's halide", "sort": "ligand exchange", "process": "A model of a step in thermal atomic layer etching. Materials and reagents are varied systematically, so this pair needn't be a known or workable etch.", "surface": "fluorinated monoclinic HfO₂(-111), with 18.3 F per nm². The reacting atom is one of the top Hf atoms, chosen for its bonds to F. As prepared it has 5 F and 3 O as neighbours, of which 1 F is terminal. But the starting surface here is a rebuilt form that a search found, 1.19 eV below the prepared one in r²SCAN+rVV10, in which the Hf atom has already come out onto the surface, 6.3 Å from its site, and has 6 F as neighbours. An O and an F have also traded sites 8 Å from that atom, which gives 0.2 eV of that gain.", "notation": "Each energy is that of its equation's right side less the left, so it's negative where energy is released. What isn't in square brackets is a gas.", "series": [{"series": "On fluorides and fluorinated surfaces, a metal atom takes 2 CF₃COO in exchange for the surface's halide", "what_changes": "the surface", "here": "fluorinated monoclinic HfO₂(-111), with 18.3 F per nm²"}, {"series": "On fluorinated monoclinic HfO₂(-111), with 18.3 F per nm², one Hf atom takes 2 of an anionic ligand in exchange for the surface's halide", "what_changes": "the ligand", "here": "CF₃COO"}, {"series": "On fluorinated monoclinic HfO₂(-111), with 18.3 F per nm², one Hf atom takes one CF₃COO after another", "what_changes": "their number", "here": 2}], "method": {"slab": "The slab was cut from the bulk crystal, with 3 trilayers, of which the lowest is held. Some of the top layer's O were each exchanged for two F, at places that were sought with the learned potential PET-MAD and ranked in r²SCAN+rVV10. That layer is an oxyfluoride, with about a quarter of the F below the surface. Its back has the same ending, which is held too. For this record DFT relaxed all but the 48 held atoms of the slab's 132 (Hf₃₆O₄₈F₄₈), in a periodic cell of 11.87 by 12.09 Å at 114° (1.31 nm²) that is 30 Å high.", "dft": "Plane-wave PAW DFT in our DFT code, with a cutoff of 570 eV (around which the plane waves fade out), the Γ point alone, Gaussian smearing of 0.02 eV and a dipole correction. Each gas is one molecule in a box, at the same cutoff. Structures were converged on r²SCAN+rVV10's own forces, to 0.03 eV/Å unless a doubt says otherwise, by our optimiser, in which a learned potential only chooses the next point. Each energy is then a single point with a search for lower electronic states, magnetic ones included. The values in HSE06-D3(BJ), rev-vdW-DF2, RPBE and ωB97M-V are such single points on r²SCAN+rVV10's structures, and not those methods' own minima or saddles. RPBE has no dispersion term, so can put a state that dispersion binds, as it does a large adsorbed molecule, far too high.", "search": "Each changed surface was searched with the potential PET-MAD-S 1.6, learned from r²SCAN without spin, with D3(BJ) added, in 480 to 816 relaxations from random starts, short hot dynamics, ligands placed anew and hops of anions. Only forms in which every ligand is whole and bonded to the reacting atom, and no other metal atom has moved by over 1.6 Å, were counted. Those counts include a deeper search, from new starts and with more moves of anions, for the starting surface, the surface with 1 CF₃COO on its Hf atom and 1 F fewer, the surface with 2 CF₃COO on its Hf atom and 2 F fewer and the surface without its Hf atom and 4 F. The prepared surface stays the start unless DFT puts another form over 0.1 eV lower. For the surface with 1 CF₃COO on its Hf atom and 1 F fewer, DFT also relaxed a form that was found from another start, or on the matching slab of Zr. A further search began from a form of the state before that DFT had relaxed. More starts were then made from these states' forms and their relatives' (with other ligands, or more or fewer, on this slab or a like one), and most were first relaxed and ranked with a second learned potential. Such a start led DFT to the given form of [the starting surface], [the surface with 1 CF₃COO on its Hf atom and 1 F fewer], [the surface with 2 CF₃COO on its Hf atom and 2 F fewer] and [the surface without its Hf atom and 4 F]. This record's counts and times leave out that ranking, and the starts that weren't kept. Molecules' shapes and spins were searched with the learned potential OrbMol-v2. DFT relaxed the lowest one or few of each, and its own lowest is given. A lower form may exist."}, "known_errors": ["This sort missed our check against the temperatures at which chlorosilanes and TiCl₄ begin to etch fluoride powders, which tests only an order. Over 17 cases, the energy of an atom's whole removal from one flat face in r²SCAN+rVV10 put 28 of 38 like pairs (74%) in the measured order, where the mark was 75% and chance gives 50%. Those cases rest on seven slabs, and no other ligand or sort of surface was tested.", "A search with twice the effort and another seed led DFT to a form of one of the changed surfaces over 0.1 eV lower in 11 of 46 repeated cases (by up to 1.33 eV). Those repeats were made without any deeper search. On halides, slabs with 1.5 to 2.1 times the atoms changed 12 cases' energies by 0.076 eV on average (2.1% of their mean size), and by at most 0.22. VASP, on the same structures and where it found the same total moments, changed 26 cases' energies by 0.035 eV on average (1.3% of their mean size), and by at most 0.18. A finer k-mesh changed 24 cases' energies by 0.007 eV on average (0.2% of their mean size), and by at most 0.08.", "With two or more ligands on the atom, one search alone can miss a far lower form. ", "Molecules and crystals passed our check of the changes between like cases, against measured or tabulated enthalpies, which include the vibrations that these energies lack. r²SCAN+rVV10's mean errors, with their shares of the enthalpies' mean size, were 0.17 eV (5%) for 19 sublimations of halides, 0.10 eV (9%) for 13 gaseous dimers and adducts, 0.31 eV (33%) for 9 gas reactions that each exchange two to four F for Cl (half of it from InF₃ alone) and 0.33 eV (35%) for 4 reactions that form gaseous acetylacetonates. In the first two groups its values mostly lie above the enthalpies. On r²SCAN+rVV10's structures the four shares were 4, 8, 50 and 52% in HSE06-D3(BJ); 11, 10, 39 and 46% in rev-vdW-DF2; 43, 42, 41 and 53% in RPBE; 4, 5, 35 and 24% in ωB97M-V.", "Energies are electronic ones, extrapolated to no smearing, with no zero-point, thermal or entropy terms and no spin–orbit coupling. They hold for this slab and coverage, and the slab's size wasn't varied for this case.", "These are differences between minima. No barrier was calculated, nor any decomposition of the ligands, and each gas is the one written molecule, though some would condense or form larger ones."], "doubts": ["Some of these results are doubtful; see the notes after them."], "values": [{"quantity": "energy to take up the last ligand from its acid", "definition": "[the surface with 1 CF₃COO on its Hf atom and 1 F fewer] + CF₃COOH → [the surface with 2 CF₃COO on its Hf atom and 2 F fewer] + HF", "eV": {"r²SCAN+rVV10": -0.2, "HSE06-D3(BJ)": -0.3, "rev-vdW-DF2": -0.05, "ωB97M-V": -0.2}}, {"quantity": "energy for the atom to leave with its ligands", "definition": "[the surface with 2 CF₃COO on its Hf atom and 2 F fewer] → [the surface without its Hf atom and 4 F] + HfF₂(CF₃COO)₂", "eV": {"r²SCAN+rVV10": 3.8, "HSE06-D3(BJ)": 3.62, "rev-vdW-DF2": 2.85, "ωB97M-V": 3.87}}, {"quantity": "energy for the atom to leave as its plain halide", "definition": "[the starting surface] → [the surface without its Hf atom and 4 F] + HfF₄", "eV": {"r²SCAN+rVV10": 2.78, "HSE06-D3(BJ)": 2.59, "rev-vdW-DF2": 2.19, "RPBE": 1.03, "ωB97M-V": 2.87}, "agreement": "The 4 methods with dispersion agree on the sign, and span 0.68 eV, or 24% of r²SCAN+rVV10's value. RPBE, without dispersion, has the same sign as r²SCAN+rVV10."}, {"quantity": "energy of the whole removal from this site", "definition": "[the starting surface] + 2 CF₃COOH → [the surface without its Hf atom and 4 F] + HfF₂(CF₃COO)₂ + 2 HF", "eV": {"r²SCAN+rVV10": 3.14, "HSE06-D3(BJ)": 3.0, "rev-vdW-DF2": 2.69, "RPBE": 1.87, "ωB97M-V": 3.18}, "agreement": "The 4 methods with dispersion agree on the sign, and span 0.49 eV, or 16% of r²SCAN+rVV10's value. RPBE, without dispersion, has the same sign as r²SCAN+rVV10."}], "notes": ["With 1 CF₃COO, 1 of the surface's own O has changed site. That state's energy includes this, on which the methods can differ much.", "With 1 CF₃COO, the Hf atom has moved 6.6 Å from its place in the rebuilt surface.", "With 2 CF₃COO, 1 of the surface's own O has changed site. That state's energy includes this, on which the methods can differ much.", "With 2 CF₃COO, the Hf atom has moved 5.9 Å from its place in the rebuilt surface."], "states": {"about": "All of these are r²SCAN+rVV10's, unless a key names another method. An atom's number is its place in the cell, and a bonded neighbour is any atom within about 1.3 times the sum of the covalent radii. A slab's gap and edges are those of the whole thin slab at its k-points, surface states and underside included, so they aren't the material's own. Where a molecule has no bound empty level, its LUMO is a state of its box. The dipole is the whole cell's, and is positive where its positive end is on top. Numbers differ from state to state. Positions are those of the reacting atom, its ligands and their bonded neighbours, or of the atoms around a vacancy, with the vacuum along +z.", "each": [{"state": "the starting surface", "formula": "Hf₃₆O₄₈F₄₈", "other_starts_relaxed_by_dft_lie_higher_by_eV": [0.22, 0.35, 0.62, 0.67, 0.68, 0.76, 0.77, 0.9, 1.19], "bonded_neighbours_Å": {"Hf112": "F127 1.88, F131 1.89, F95 1.89, F125 2.19, F130 2.20, F128 2.22"}, "bonds_that_tie_it_to_the_surface_Å": {"Hf112": [2.19, 2.2, 2.22]}, "bader_charges_e": {"Hf112": 2.85}, "gap_eV": {"r²SCAN+rVV10": 5.09, "HSE06-D3(BJ)": 6.27}, "band_edges_from_the_vacuum_eV": {"r²SCAN+rVV10": {"highest_filled": -9.91, "lowest_empty": -4.83}, "HSE06-D3(BJ)": {"highest_filled": -10.78, "lowest_empty": -4.51}}, "dipole_e_Å": -0.24, "positions_Å": "F95 0.26 -3.77 18.75; Hf112 -0.50 -2.18 18.07; F125 -1.22 -0.74 16.59; F127 -1.98 -1.86 19.19; F128 0.85 -2.43 16.33; F130 -1.84 -3.41 16.84; F131 0.70 -0.86 18.68"}, {"state": "the surface with 1 CF₃COO on its Hf atom and 1 F fewer", "formula": "Hf₃₆C₂O₅₀F₅₀", "other_starts_relaxed_by_dft_lie_higher_by_eV": [0.29, 0.58, 0.6, 0.76, 0.8, 0.83, 1.48, 1.67, 1.71, 1.75], "bonded_neighbours_Å": {"Hf112": "F100 1.88, F129 1.88, F131 2.04, F124 2.18, F127 2.20, O138 2.09"}, "bonds_that_tie_it_to_the_surface_Å": {"Hf112": [2.04, 2.18, 2.2]}, "ligands'_bonds_to_metal_atoms_Å": ["CF₃COO: O132–Hf107 2.23, O138–Hf112 2.09"], "rise_from_its_starting_place_Å": -0.05, "bader_charges_e": {"Hf112": 2.85, "O132": -1.27, "O138": -1.24, "sum over the ligands": -0.7}, "gap_eV": {"r²SCAN+rVV10": 5.04, "HSE06-D3(BJ)": 6.23}, "dipole_e_Å": -0.06}, {"state": "the surface with 2 CF₃COO on its Hf atom and 2 F fewer", "formula": "Hf₃₆C₄O₅₂F₅₂", "other_starts_relaxed_by_dft_lie_higher_by_eV": [0.05, 0.07, 0.5, 1.52, 1.52, 1.52, 1.66], "bonded_neighbours_Å": {"Hf111": "F124 1.88, F129 1.89, F118 2.10, F127 2.11, O144 2.11, O131 2.18"}, "bonds_that_tie_it_to_the_surface_Å": {"Hf111": [2.1, 2.11]}, "ligands'_bonds_to_metal_atoms_Å": ["CF₃COO: O131–Hf111 2.18, O137–Hf102 2.10", "CF₃COO: O138–Hf104 2.13, O144–Hf111 2.11"], "rise_from_its_starting_place_Å": -0.49, "bader_charges_e": {"Hf111": 2.86, "O131": -1.27, "O137": -1.27, "O138": -1.29, "O144": -1.24, "sum over the ligands": -1.41}, "gap_eV": {"r²SCAN+rVV10": 4.99, "HSE06-D3(BJ)": 6.26}, "band_edges_from_the_vacuum_eV": {"r²SCAN+rVV10": {"highest_filled": -9.41, "lowest_empty": -4.41}, "HSE06-D3(BJ)": {"highest_filled": -10.33, "lowest_empty": -4.08}}, "dipole_e_Å": 0.12, "positions_Å": "Hf102 4.50 3.39 14.68; Hf104 -1.28 6.88 14.64; Hf111 0.60 3.63 17.58; F118 0.89 2.29 15.99; F124 0.13 2.81 19.20; F127 1.79 4.81 16.30; F129 -1.12 3.71 16.79; O131 2.62 2.97 18.05; C132 3.85 2.92 17.83; C133 4.73 2.47 19.02; F134 5.97 2.22 18.64; F135 4.74 3.47 19.92; F136 4.21 1.39 19.60; O137 4.44 3.27 16.78; O138 -0.46 6.79 16.61; C139 -0.07 6.66 17.78; C140 -0.02 7.94 18.66; F141 -0.29 7.65 19.93; F142 -0.91 8.83 18.21; F143 1.20 8.45 18.57; O144 0.32 5.60 18.32"}, {"state": "CF₃COOH", "formula": "C₂HO₂F₃", "bonded_neighbours_Å": {"H1": "O2 0.97"}, "bader_charges_e": {"H1": 0.61, "O8": -1.18}}, {"state": "HF", "formula": "HF", "bonded_neighbours_Å": {"H1": "F2 0.92"}, "bader_charges_e": {"H1": 0.72, "F2": -0.72}}, {"state": "the surface without its Hf atom and 4 F", "formula": "Hf₃₅O₄₈F₄₄", "other_starts_relaxed_by_dft_lie_higher_by_eV": [0.29, 0.32, 0.35, 0.35, 0.69, 0.93, 1.0, 1.0, 1.02, 1.18], "bonded_neighbours_Å": {"F124": "Hf105 1.89", "F126": "Hf111 1.89", "F121": "Hf103 1.89", "Hf105": "F124 1.89, F100 2.22, O93 2.11, O110 2.14, O88 2.18, O86 2.21, O80 2.23", "F123": "Hf106 1.90", "Hf112": "F127 1.87, F116 2.10, F99 2.22, F113 2.43, O85 2.05, O110 2.12, O88 2.14", "Hf106": "F123 1.90, F119 2.18, O89 2.10, O108 2.12, O85 2.14, O91 2.23, O79 2.27"}, "gap_eV": {"r²SCAN+rVV10": 5.04, "HSE06-D3(BJ)": 6.23}, "dipole_e_Å": -0.01, "positions_Å": "Hf105 -3.50 9.35 14.50; Hf106 2.61 13.06 14.53; Hf112 -0.61 10.79 15.18; F121 -6.46 10.78 16.63; F123 2.82 12.85 16.41; F124 -3.72 9.42 16.38; F126 -7.11 7.24 16.94"}, {"state": "HfF₂(CF₃COO)₂", "formula": "HfC₄O₄F₈", "other_starts_relaxed_by_dft_lie_higher_by_eV": [0.09], "bonded_neighbours_Å": {"Hf1": "F2 1.88, F3 1.88, O4 2.13, O11 2.13, O17 2.29, O10 2.29, C12 2.54, C5 2.54"}, "bader_charges_e": {"Hf1": 2.78, "F2": -0.68, "F3": -0.68, "O4": -1.22, "O10": -1.22, "O11": -1.22, "O17": -1.22}, "homo_lumo_gap_eV": {"r²SCAN+rVV10": 5.77, "HSE06-D3(BJ)": 7.21}, "positions_Å": "Hf1 8.06 8.22 11.08; F2 6.41 8.32 11.97; F3 8.93 6.74 11.86; O4 9.25 9.76 11.95; C5 8.76 10.66 11.18; C6 9.29 12.10 11.34; F7 10.61 12.12 11.14; F8 9.04 12.52 12.58; F9 8.71 12.92 10.48; O10 7.90 10.37 10.33; O11 7.35 7.51 9.20; C12 8.47 7.72 8.63; C13 8.58 7.39 7.13; F14 9.79 7.66 6.66; F15 8.32 6.09 6.94; F16 7.69 8.11 6.45; O17 9.44 8.19 9.26"}, {"state": "HfF₄", "formula": "HfF₄", "bonded_neighbours_Å": {"Hf1": "F5 1.89, F2 1.89, F4 1.89, F3 1.89"}, "bader_charges_e": {"Hf1": 2.78, "F5": -0.69}}]}, "notes_on_the_results": {"doubts": ["In the surface with 1 CF₃COO on its Hf atom and 1 F fewer, 5 atoms that lay over 6 Å from the site have moved by over 0.9 Å, so its energy includes a wider rearrangement, and may depend on the cell.", "In the surface with 2 CF₃COO on its Hf atom and 2 F fewer, 5 atoms that lay over 6 Å from the site have moved by over 0.9 Å, so its energy includes a wider rearrangement, and may depend on the cell."]}, "run_times": ["r²SCAN+rVV10 relaxation in our DFT code, with the learned potential PET-MAD choosing the steps, 45 runs (127 to 144 atoms): 49 to 433 s each on 16 vCPUs (AMD EPYC, AMD EPYC 9755, Intel Xeon).", "r²SCAN+rVV10 single point in our DFT code, with a search for lower electronic states, 45 runs (127 to 144 atoms): 107 to 406 s each on 16 vCPUs (AMD EPYC, AMD EPYC 9755, Intel Xeon, Intel Xeon Platinum 8488C).", "search for low forms with the learned potential PET-MAD and D3(BJ), 12 runs (127 to 144 atoms): 947 to 7,821 s each on 16 vCPUs (AMD EPYC, Intel Xeon).", "search for low forms with the learned potential PET-MAD and D3(BJ), 2 runs (132 atoms): 2,645 to 3,143 s each on 32 vCPUs (AMD EPYC).", "rev-vdW-DF2 single point in our DFT code, with a search for lower electronic states, 5 runs (127 to 144 atoms): 71 to 238 s each on 16 vCPUs (AMD EPYC, AMD EPYC 9755).", "RPBE single point in our DFT code, with a search for lower electronic states, 5 runs (127 to 144 atoms): 51 to 153 s each on 16 vCPUs (AMD EPYC, AMD EPYC 9755).", "HSE06-D3(BJ) single point in our DFT code, with a search for lower electronic states, 5 runs (127 to 144 atoms): 23 to 32 s each on one H100.", "ωB97M-V single point in our DFT code, with a search for lower electronic states, 5 runs (127 to 144 atoms): 56 to 73 s each on one H100.", "search for a molecule's low forms with the learned potential OrbMol-v2, 4 runs (2 to 17 atoms): 16 to 41 s each on 8 vCPUs (AMD EPYC, Intel Xeon).", "r²SCAN+rVV10 relaxation of a molecule in our DFT code, with the learned potential OrbMol-v2 choosing the steps, 5 runs (2 to 17 atoms): 12 to 140 s each on 16 vCPUs (AMD EPYC, Intel Xeon).", "r²SCAN+rVV10 single point of a molecule in our DFT code, with a search for lower electronic states, 3 runs (2 to 8 atoms): 32 to 57 s each on 8 vCPUs (AMD EPYC).", "rev-vdW-DF2 single point of a molecule in our DFT code, with a search for lower electronic states, 3 runs (2 to 8 atoms): 18 to 27 s each on 8 vCPUs (AMD EPYC).", "RPBE single point of a molecule in our DFT code, with a search for lower electronic states, 3 runs (2 to 8 atoms): 9 to 14 s each on 8 vCPUs (AMD EPYC).", "HSE06-D3(BJ) single point of a molecule in our DFT code, with a search for lower electronic states, 2 runs (5 to 8 atoms): 11 to 15 s each on one H200.", "ωB97M-V single point of a molecule in our DFT code, with a search for lower electronic states (8 atoms): 19 s on one H200.", "HSE06-D3(BJ) single point of a molecule in our DFT code, with a search for lower electronic states (2 atoms): 19 s on 8 vCPUs (AMD EPYC).", "ωB97M-V single point of a molecule in our DFT code, with a search for lower electronic states (2 atoms): 66 s on 8 vCPUs (AMD EPYC).", "r²SCAN+rVV10 single point of a molecule in our DFT code, with a search for lower electronic states, 2 runs (17 atoms): 66 to 128 s each on 16 vCPUs (AMD EPYC, Intel Xeon).", "rev-vdW-DF2 single point of a molecule in our DFT code, with a search for lower electronic states (17 atoms): 73 s on 16 vCPUs (Intel Xeon).", "RPBE single point of a molecule in our DFT code, with a search for lower electronic states (17 atoms): 31 s on 16 vCPUs (Intel Xeon).", "HSE06-D3(BJ) single point of a molecule in our DFT code, with a search for lower electronic states (17 atoms): 116 s on 16 vCPUs (Intel Xeon).", "ωB97M-V single point of a molecule in our DFT code, with a search for lower electronic states (17 atoms): 514 s on 16 vCPUs (Intel Xeon).", "ωB97M-V single point of a molecule in our DFT code, with a search for lower electronic states (5 atoms): 17 s on one H100."]}